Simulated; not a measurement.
{"formula": "Zr2Pd2CuAgIn2", "space_group": "P-4m2", "property": "orbital make-up of the electronic states", "method": {"name": "r²SCAN, with Löwdin's projections of the states", "program": "our DFT code", "known_error": "In our tests on 61 crystals, our DFT code and VASP agreed within 0.05 eV on a centre and 1 point on a share nine times in ten, but another choice of orbitals often changes a share by 10 to 60% of itself, and typically moves a centre by 0.1 eV, or by 0.3 for an early metal's d and 0.7 for a metal's p."}, "notes": ["Our DFT code projects the states on free atoms' orbitals, made orthogonal by Löwdin's method, and our own script averages over energy, so counts and shares are approximate.", "A shell's centre is the mean energy of the middle 80% of its filled states, over all its element's atoms, and its marks are the means around their 10% and 90% points. Its count includes its share of the bonds, so a formally empty shell has one too.", "Energies are from the Fermi level, and states are counted down to −12 eV, or −17 for Zr 4d, In 5s and In 5p. A shell may have gaps between its marks, so its centre is a mean and needn't be a level. Weight in a distant band can pull a mark far out, and the centre too.", "Densities of states are of both spins, and are converged to about 5%, except beside narrow peaks and in dips. Those at the Fermi level are averaged over about 0.1 eV, so beside a steep edge they take in its tail.", "The rest of the states lies in shells that aren't named, such as most elements' outer s, or in no orbital, as between the atoms. Most metals' empty p shells aren't projected on, so their neighbours' counts and shares take in part of that weight.", "These states are calculated without spin–orbit coupling, which would split In 5p."], "values": {"filled_shells": {"Zr 4d": {"electrons_per_atom": 3.1, "centre_eV": -2.31, "lower_mark_eV": -5.6, "upper_mark_eV": -0.3}, "Pd 4d": {"electrons_per_atom": 9.2, "centre_eV": -3.42, "lower_mark_eV": -4.6, "upper_mark_eV": -2.1}, "Cu 3d": {"electrons_per_atom": 9.7, "centre_eV": -3.21, "lower_mark_eV": -4.0, "upper_mark_eV": -2.3}, "Ag 4d": {"electrons_per_atom": 9.7, "centre_eV": -5.53, "lower_mark_eV": -6.1, "upper_mark_eV": -4.2}, "In 5s": {"electrons_per_atom": 1.2, "centre_eV": -6.4, "lower_mark_eV": -8.0, "upper_mark_eV": -2.1}, "In 5p": {"electrons_per_atom": 2.6, "centre_eV": -2.89, "lower_mark_eV": -5.7, "upper_mark_eV": -0.6}}, "states_at_the_fermi_level_per_eV_per_atom": 0.37, "mean_states_per_eV_per_atom_in_ranges_from_the_fermi_level": {"−1.5 to 0 eV": 0.59, "−0.3 to 0 eV": 0.52, "0 to 0.3 eV": 0.27, "0 to 1.5 eV": 0.34}, "shares_at_the_fermi_level_percent": {"Zr 4d": 56, "In 5p": 17, "Pd 4d": 11, "Cu 3d": 4, "Ag 4d": 3, "In 5s": 1, "the rest": 8}, "states_at_the_fermi_level_per_eV_per_atom_of_its_element": {"Zr 4d": 0.82, "Pd 4d": 0.16, "Cu 3d": 0.12, "Ag 4d": 0.08, "In 5s": 0.013, "In 5p": 0.25}}, "structure": {"cell": {"a": 4.628, "c": 6.647}, "sites": [["Zr", "2g", 0, 0.5, 0.2388], ["Pd", "1a", 0, 0, 0], ["Pd", "1c", 0.5, 0.5, 0.5], ["Cu", "1b", 0.5, 0.5, 0], ["Ag", "1d", 0, 0, 0.5], ["In", "2g", 0, 0.5, 0.7558]], "relaxed_in": "r²SCAN", "starting_structure": "a calculated one from the Open Quantum Materials Database"}, "ground_state": {"method": "r²SCAN", "program": "our DFT code", "energy_above_hull_meV_per_atom": 19, "magnetic_order": "none"}, "notes_on_the_results": {"notes": ["Within 1.5 eV of the Fermi level the density of states, per eV and atom and averaged over about 0.1 eV, is highest (0.74) at the upper end of that range. Within 1.5 eV of the Fermi level it is lowest (0.19) at +0.35 eV."]}, "run_times": {"this_property": ["Our DFT code, r²SCAN single point with density of states (8 atoms, 384 k-points, 1,960-point k-mesh for the density of states): 29 s on 16 vCPUs (AMD EPYC)."]}}